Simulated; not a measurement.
{"formula": "LiPbI3", "space_group": "P2_1/m", "property": "refractive index and optical absorption", "method": {"name": "r²SCAN+rVV10 by independent particles, moved to HSE06's gap, without excitons, local fields, phonons or spin–orbit coupling", "program": "dft", "known_error": "In our tests on 54 crystals with direct gaps over 1.2 eV, it missed the refractive index measured below the gap by 3% on average, while Abbe numbers were about a quarter too high, and absorption near the edge was often only half the measured."}, "notes": ["If p, d or f levels of Pb and I form a band edge, spin–orbit coupling mixes them, which can shrink the spread between polarisations.", "The onsets share the error of HSE06's gap. In our tests on 56 compounds of Tl, Pb or Bi, HSE06 without spin–orbit coupling missed the measured gap by 0.5 eV on average, and was usually too wide.", "If this is a halide perovskite, its gap with the coupling is far too narrow: in our tests by 0.5 eV with germanium, and in static cubic cells by 1.1 to 2.1 with tin and 1.5 with lead.", "Coordinates of k are in the reciprocal axes of the conventional cell.", "The remaining notes are on the crystal's structure and ground state.", "Without spin–orbit coupling, the gap in r²SCAN+rVV10 of a halide of Tl or Pb is typically about 10% too narrow.", "With spin–orbit coupling a gap in r²SCAN+rVV10 is usually too narrow, so it needn't be nearer the real one than the gap without."], "caution": "Some of these results are doubtful; see the notes after them.", "values": {"refractive_index_at_long_wavelengths": 2.23, "electronic_permittivity": 4.99, "refractive_index_at_589_nm": 2.37, "refractive_index_at_589_nm_by_polarisation": {"at 6° from a": 2.32, "nearly perpendicular to the ab plane": 2.38, "along b": 2.42}, "birefringence_at_long_wavelengths": 0.071, "birefringence_at_589_nm": 0.096, "abbe_number": 12, "onset_of_direct_absorption_at_1_per_μm_eV": 3.46, "onset_above_band_gap_eV": 0.11, "onset_of_direct_absorption_at_10_per_μm_eV": 3.92, "direct_absorption_at_589_nm_per_μm": 0, "efficiency_of_an_ideal_solar_cell_0.5_μm_thick_by_direct_absorption_percent": 1.3}, "structure": {"cell": {"a": 7.645, "b": 4.639, "c": 10.892, "beta": 91.78}, "sites": [["Li", "2e", 0.1222, 0.25, 0.412], ["Pb", "2e", 0.4063, 0.25, 0.8316], ["I", "2e", 0.0439, 0.25, 0.6627], ["I", "2e", 0.4636, 0.25, 0.3452], ["I", "2e", 0.7603, 0.25, -0.0046]], "relaxed_in": "r²SCAN+rVV10", "starting_structure": "a calculated one from the Alexandria database"}, "ground_state": {"method": "r²SCAN+rVV10", "program": "dft", "energy_above_hull_meV_per_atom": 19, "magnetic_order": "none"}, "notes_on_the_results": {"notes": ["Every transition is moved up by 0.41 eV, which makes the least direct gap 3.43 eV, as in HSE06. The band gap in HSE06 is 3.34 eV, and without phonons nothing is absorbed between the two.", "The transition across r²SCAN+rVV10's least direct gap, at the zone-boundary point k = (0, 0, 0.5), is allowed: its Kane energy 2|p|²/m is 1.23 eV, as a mean over polarisations.", "Some polarisation reaches 1 per μm at 3.43 eV, and at 3.83 eV all of them do, a spread of 0.41 eV. The first polarisation lies at 11° from c and the last at 34° from a, 69° apart.", "Up to 10 eV, the mean ε₂, smoothed by 0.1 eV, has peaks of 13 at 4.8 eV and 5.2 at 8.3 eV.", "Spin–orbit coupling, which is left out, narrows the least direct gap by 0.87 eV, and may move the onsets by as much. The Abbe number would be lower, with the edge so near to blue light. A solar cell's efficiency could be far from this one.", "The remaining notes are on the crystal's structure and ground state.", "Learned potentials relaxed some other structures of this formula and put them higher, and DFT didn't calculate them, so one may still be lower."]}, "run_times": {"this_property": ["HSE06 single point with band energies (10 atoms, 30 k-points, bands at 8 k-points): 20 s on 16 vCPUs (AMD EPYC).", "r²SCAN+rVV10 single point with independent-particle optics (10 atoms, 48 k-points, 24-point k-mesh for the optics, 133 bands, k·p interpolation between the k-points): 2.0 min on 4 vCPUs (Intel Xeon).", "r²SCAN+rVV10 single point with independent-particle optics (10 atoms, 48 k-points, 1 k-point for the optics, 26 empty bands): 55 s on 4 vCPUs (Intel Xeon).", "Together these used 17 vCPU-minutes."]}}